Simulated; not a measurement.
{"formula": "CaZnSb2", "space_group": "Pnma", "property": "electric field gradients and quadrupole couplings", "method": {"name": "r²SCAN+rVV10", "program": "dft", "known_error": "In our tests on 74 crystals, 83 quadrupole couplings of various elements lay typically 10% from the measured ones, and within 25% four times in five, though small ones can be far off."}, "notes": ["The gradients are for atoms at rest. Vzz is the tensor's principal value of largest size. A coupling is the size of eQVzz/h, for the isotope's tabulated quadrupole moment Q (Stone, IAEA, INDC(NDS)-0833, 2021). A site's number counts its element's sites in the structure's order.", "Spin–orbit coupling is left out, which can move the gradients at and beside Sb. In our tests it moved some heavy elements' by next to nothing, and Bi's in Bi₂Se₃ by over half."], "caution": "Some of these results are doubtful; see the notes after them.", "structure": {"cell": {"a": 21.848, "b": 4.303, "c": 4.322}, "sites": [["Ca", "4c", 0.1144, 0.25, 0.2329], ["Zn", "4c", 0.25, 0.25, 0.7331], ["Sb", "4c", 0.0011, 0.25, 0.7261], ["Sb", "4c", 0.3282, 0.25, 0.2334]], "relaxed_in": "r²SCAN+rVV10", "starting_structure": "a guess, made by putting other elements into another crystal's structure, and relaxing or resizing it with learned potentials"}, "values": {"sites": {"Ca": {"Vzz_1e21_V_per_m2": 0.47, "asymmetry": 0.38, "isotope": "43Ca", "quadrupole_coupling_size_MHz": 0.46, "highest_NQR_line_MHz": 0.097}, "Zn": {"Vzz_1e21_V_per_m2": -1.29, "asymmetry": 0.2, "isotope": "67Zn", "quadrupole_coupling_size_MHz": 3.82, "highest_NQR_line_MHz": 1.14}, "Sb1": {"Vzz_1e21_V_per_m2": -42.8, "asymmetry": 0.12, "Vzz_axis": "along a", "isotope": "121Sb", "quadrupole_coupling_size_MHz": 562, "highest_NQR_line_MHz": 168}, "Sb2": {"Vzz_1e21_V_per_m2": 2.52, "asymmetry": 0.25, "Vzz_axis": "along a", "isotope": "121Sb", "quadrupole_coupling_size_MHz": 33.0, "highest_NQR_line_MHz": 9.79}}}, "ground_state": {"method": "r²SCAN+rVV10", "program": "dft", "energy_above_hull_meV_per_atom": 16, "magnetic_order": "none"}, "notes_on_the_results": {"notes": ["By Löwdin's projections, Sb1's p orbital along the axis of Vzz holds 1.52 electrons, and the two across it 1.00 each on average; Sb2's p orbital along the axis of Vzz holds 1.45 electrons, and the two across it 1.45 each on average. These counts move charge from anions to cations, so they compare only between sites with like neighbours, and to about 0.03 electron. In our tests such counts followed large changes of a gradient, but not always those of about 10%.", "At Ca and Zn, a coarser mesh of k-points may change the gradient by up to a quarter, or by 0.04 × 10²¹ V/m² where it is small."]}, "run_times": {"this_property": ["r²SCAN+rVV10 single point with electric field gradients, 2 runs (16 atoms): 17 s (252 k-points) and 23 s (484 k-points) on 16 vCPUs (AMD EPYC).", "r²SCAN+rVV10 single point (16 atoms, 252 k-points): 28 s on 16 vCPUs (AMD EPYC).", "Together these used 18 vCPU-minutes."]}}